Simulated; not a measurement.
{"formula": "Ti2AuZn", "space_group": "Pmmm", "property": "a calculation that gave no result", "of": {"calculation": "magnetocrystalline anisotropy", "settings": {"functional": "r2SCAN", "self-consistent": false}}, "method": {"name": "magnetocrystalline anisotropy, for the crystal as relaxed in r²SCAN", "program": "dft"}, "notes": ["The remaining notes are on the crystal's structure and ground state.", "r²SCAN can give a metal moments that are too large, or that the real one lacks, and can choose the wrong order."], "caution": "The crystal's structure or ground state is in some doubt; see the notes after the results.", "structure": {"cell": {"a": 2.887, "b": 3.923, "c": 5.702}, "sites": [["Ti", "2q", 0, 0, 0.2577], ["Au", "1f", 0.5, 0.5, 0], ["Zn", "1h", 0.5, 0.5, 0.5]], "relaxed_in": "r²SCAN", "starting_structure": "a calculated one from the Alexandria database"}, "ground_state": {"method": "r²SCAN", "program": "dft", "energy_above_hull_meV_per_atom": 27, "magnetic_order": "antiferromagnetic"}, "notes_on_the_results": {"notes": ["The anisotropy is not settled, since the spins' response to spin–orbit coupling could not be solved.", "The remaining notes are on the crystal's structure and ground state.", "The crystal's relaxation began in space group P4/mmm with 4 atoms in the primitive cell, and didn't keep that symmetry.", "The pattern of the opposed spins is in doubt, since the order that was lowest in rougher runs seems to lack a change of structure by which the ground state gained.", "Against the structure on which the magnetic orders were first compared, the lowest one's relaxation strains the crystal by up to 17.6%."]}, "run_times": {"this_calculation": ["r²SCAN single point with force-theorem magnetic anisotropy, stopped by an error (8 atoms, 455 k-points, spin-polarised): 28 s on 16 vCPUs (Intel Xeon)."]}}